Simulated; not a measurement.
{"step": "Al(CH2CHCH2)(N(CH3)2)* → Al(N(CH3)2)* + CH2CHCH2*", "face": "NiAl(110)", "about": "Part of a network of reactions for the thermal atomic layer deposition of NiAl on itself. The slab was cut from the crystal at rev-vdW-DF2's lattice (a = 2.881 Å), and is 6.2 Å thick, with its lowest 50% of atoms held and Al and Ni outermost. In rev-vdW-DF2 it had the lowest surface energy of 8 endings of 5 low-index faces that aren't polar, each in its smallest cell, at chemical potentials midway between those of the film's equilibria with its two neighbouring solids. In rev-vdW-DF2's tests of this slab with Cl, CO and an adatom, a finer k-mesh than the energies' moved an energy of adsorption by up to 0.02 eV (1.2%), a wider cell (where the site was the same) by 0.01 eV (1.1%), and more held layers by 0.04 eV (2.9%), where the percentages are of those energies' mean size.", "method": "Plane-wave PAW DFT in our DFT code. rev-vdW-DF2 made the structures and vibrations, from starts that learned potentials proposed, and r²SCAN+rVV10, optB88-vdW and RPBE are single points on those structures. optB88-vdW is close kin to rev-vdW-DF2, so their agreement shows little, and RPBE has no dispersion, so it binds large fragments too weakly. A star marks what is adsorbed. Each fragment is alone in its cell on a clean face, where a film that grows is crowded and rough. Energies are electronic, with no zero-point energy unless they say so. The slab is Al32Ni32, with its lowest 32 atoms held, in a cell of 0.94 nm² by 25 Å, with a dipole correction. Its k-mesh is 2×2 shifted for structures and 3×3 for energies, which are extrapolated from a Gaussian smearing of 0.2 eV. Each energy had a search for lower electronic states. rev-vdW-DF2's also tested for a magnet, and the other methods have spin only where it found one. Wavenumbers are with the slab held still, so by the reduced mass the stretch of a bond to one of its atoms is too low, by up to about half where that atom is much the lighter. Reactants and products are each at their lowest found, and apart, from runs that aren't among those timed here. Atoms count as bonded within 1.22 times the sum of their covalent radii plus 0.1 Å, and hollows of different stacking aren't told apart.", "search": "The learned potential PET-MAD began 32 scans, and refined the lowest, which it also tried at 24 other places. Another learned potential climbed from 32 copies of the lowest tops. DFT tried 3 of the lowest paths, and a lower one may exist. Moves between sites and conformers are taken to be faster than the step. One calculator jumped between all these structures, which is the likely cause of any warning on its trajectory's energy.", "known_errors": ["Against 15 barriers of small molecules on Ru, Rh, Ir and NiAl, derived from measurements (three are those of functionals that match molecular beams, one of them RPBE), the mean absolute error was 0.41 eV (46% of the mean size) in rev-vdW-DF2, 0.50 (55%) in r²SCAN+rVV10, 0.35 (39%) in optB88-vdW and 0.16 (18%) in RPBE. On average rev-vdW-DF2 put the 7 from the gas 0.56 eV (77%) too low, the 5 splittings on the surface 0.29 eV (31%) too low and the 3 recombinations 0.28 eV (22%) too high. In rev-vdW-DF2, 29 differences between them of over 0.2 eV (0.87 on average) were 58% off, and 86% had the right sign. So rev-vdW-DF2 missed our pass mark (0.2 eV and 25%, with differences under 50% off and 85% right in sign). RPBE met it. Trends between faces are barely tested. No measured case had a halogen, a precursor or a large ligand, or was on Mo or a silicide.", "In all 26 whole reactions that were checked against tabulated enthalpies (of metal halides, carbonyls and RuO₄), all four methods put the way from the gaseous precursor to the film too far uphill, by a mean 1.6 to 1.9 eV a molecule (47% to 57% of the mean size). Their spread doesn't show this error, and how it's shared among the steps is unknown.", "A random 162 steps were searched again on PET-MAD alone, about three times as hard and from another seed. In rev-vdW-DF2 its top was over 0.1 eV lower (about 14% of a typical barrier) in 24, and that much higher in 11. Only 10 of the lower ones were converged saddles that lead to the products, and those were at most 0.5 eV lower.", "As a test of the program alone, VASP made r²SCAN+rVV10 single points on the same structures for 1099 steps of smaller fragments without spin. Its barriers differed from our DFT code's by a mean 0.004 eV (0.6% of their mean size), and by at most 0.03."], "outcome": "The top is a saddle that was converged on DFT's forces, with a negative curvature along its mode. DFT relaxations from its two sides gave the structures before and after it. Those could stop at 0.05 eV/Å, so either may be a shelf and no true minimum. The Al–C distance is already 2.85 Å in the minimum before this saddle, which is past what counts as a bond. DFT also followed that first stretch, and its top lies 0.08 eV lower in rev-vdW-DF2, though that is no converged saddle.", "top_above_the_reactants_eV": {"rev-vdW-DF2": 0.91, "r²SCAN+rVV10": 0.82, "optB88-vdW": 1.04, "RPBE": 0.87, "range": "0.22 eV, 24% of their mean size (0.22 eV without RPBE)"}, "reaction_energy_eV": {"rev-vdW-DF2": 0.56, "r²SCAN+rVV10": 0.47, "optB88-vdW": 0.68, "RPBE": 0.36, "range": "0.32 eV, 62% of their mean size (0.21 eV without RPBE)", "signs": "agree"}, "rates": {"about": "By transition-state theory, at kT/h over the highest in free energy of the top and the two sides, with no tunnelling, diffusion or count of equivalent paths. Where two fragments meet, a constant is per site, and is to be multiplied by both coverages. The adsorbate's atoms vibrate harmonically on a rigid slab, with imaginary modes and those under 50 cm⁻¹ raised to that, which understates the entropy of what is loosely bound.", "°C": [200, 300, 400], "forward": {"rev-vdW-DF2_zero_point_change_to_the_top_eV": -0.05, "rev-vdW-DF2_prefactor_over_the_top_at_300_°C_per_s": "1.1e+13", "log10_rate_constant_per_s": {"rev-vdW-DF2": [3.8, 5.5, 6.6], "r²SCAN+rVV10": [4.9, 6.3, 7.3], "optB88-vdW": [2.5, 4.4, 5.7], "RPBE": [4.3, 5.8, 6.9], "range": [2.4, 1.9, 1.6], "range_without_RPBE": [2.4, 1.9, 1.6]}}, "backward": {"rev-vdW-DF2_zero_point_change_to_the_top_eV": -0.03, "rev-vdW-DF2_prefactor_over_the_top_at_300_°C_per_s": "2.4e+12", "log10_rate_constant_per_s": {"rev-vdW-DF2": [8.9, 9.5, 9.9], "r²SCAN+rVV10": [8.9, 9.5, 9.9], "optB88-vdW": [8.9, 9.5, 9.9], "RPBE": [7.1, 8.0, 8.7], "range": [1.8, 1.5, 1.2], "range_without_RPBE": [0.0, 0.0, 0.0]}}}, "in_rev-vdW-DF2": {"apart": {"Al(CH2CHCH2)(N(CH3)2)*": "Al to 2 Al and 2 Ni; N to 1 Al", "Al(N(CH3)2)*": "Al to 2 Al and 2 Ni", "CH2CHCH2*": "C to 1 Ni (×2); C to 1 Al"}, "along_the_path": {"before": {"eV_against_the_top_on_the_structures_mesh": -0.08, "parting_Al1–C7_Å": 2.85, "bonded": "Al to 2 Al and 2 Ni; C to 1 Ni (×2); C to 1 Al"}, "top": {"eV_against_the_top_on_the_structures_mesh": 0.0, "parting_Al1–C7_Å": 3.25, "bonded": "Al to 2 Al and 2 Ni; C to 1 Ni (×2); C to 1 Al"}, "after": {"eV_against_the_top_on_the_structures_mesh": -0.07, "parting_Al1–C7_Å": 3.5, "bonded": "Al to 2 Al and 2 Ni; C to 1 Ni (×2); C to 1 Al and 1 Ni"}}, "at_the_top": {"bonds_to_the_slab_Å": {"Al1–Ni(s)": [2.35, 2.35], "Al1–Al(s)": [2.7, 2.8], "C2–Ni(s)": [2.1], "C5–Ni(s)": [2.14], "C7–Al(s)": [2.13]}, "own_bonds_Å": {"C2–C5": 1.4, "C5–C7": 1.48, "Al1–N14": 1.79, "C10–N14": 1.45, "N14–C15": 1.45}, "bader_charge_e": 0.06, "bader_charges_e": {"Al1": 1.58, "C2": -0.15, "C5": -0.11, "C7": -0.56, "C10": 0.35, "N14": -1.42, "C15": 0.35}, "work_function_eV": {"clean": 4.89, "with_it": 3.98}, "d_band_centre_of_the_bonded_atoms_when_clean_eV": -1.53, "largest_move_of_a_slab_atom_Å": 0.39, "wavenumbers_cm-1": "29i 35 38 52 73 120 139 151 168 189 236 243 262 281 332 374 389 470 542 650 747 852 877 914 974 991 1005 1055 1074 1121 1137 1157 1198 1260 1347 1377 1397 1420 1421 1429 1447 1460 1467 2857 2861 2882 2888 2898 2937 2972 2976 2977 2986 3075", "structure_Å": "Al1 0.00 0.00 1.74; C2 -4.58 0.60 2.13; H3 -3.96 -0.26 2.37; H4 -5.62 0.50 2.48; C5 -3.98 1.87 2.04; H6 -4.60 2.74 2.31; C7 -2.51 2.05 1.98; H8 -2.23 3.10 2.13; H9 -1.99 1.45 2.76; C10 -0.66 -0.99 4.33; H11 -1.17 -1.73 3.69; H12 0.03 -1.54 5.00; H13 -1.43 -0.51 4.97; N14 0.05 -0.02 3.52; C15 0.75 0.98 4.31; H16 1.27 1.70 3.66; H17 0.05 1.55 4.96; H18 1.50 0.52 4.97; Al(s) -1.83 1.34 0.09; Al(s) 1.61 -1.17 -0.08; Ni(s) 0.69 1.22 -0.15; Ni(s) -0.94 -1.07 -0.13; Ni(s) -4.52 1.14 0.10"}}, "run_times": ["a search for a fragment's poses with the learned potential PET-MAD (82 atoms): 872 s on 16 vCPUs (AMD EPYC).", "a search for a step's saddles with the learned potential PET-MAD (82 atoms): 2,028 s on 16 vCPUs (AMD EPYC).", "rev-vdW-DF2 search for a saddle and its ends in our DFT code, with the learned potential PET-MAD choosing the steps, 2 runs (82 atoms): 1,146 to 1,362 s each on 16 vCPUs (AMD EPYC).", "rev-vdW-DF2 relaxation of a slab in our DFT code (64 atoms): 23 s on 16 vCPUs (AMD EPYC).", "rev-vdW-DF2 single point on a slab in our DFT code, with a search for lower electronic states, 3 runs (64 to 82 atoms): 12 to 267 s each on 16 vCPUs (AMD EPYC, Intel Xeon).", "r²SCAN+rVV10 single point on a slab in our DFT code, with a search for lower electronic states, 2 runs (64 to 82 atoms): 68 to 133 s each on 16 vCPUs (AMD EPYC).", "optB88-vdW single point on a slab in our DFT code, with a search for lower electronic states, 2 runs (64 to 82 atoms): 25 to 53 s each on 16 vCPUs (AMD EPYC).", "RPBE single point on a slab in our DFT code, with a search for lower electronic states, 2 runs (64 to 82 atoms): 17 to 37 s each on 16 vCPUs (AMD EPYC).", "searches for saddles and their ends with a learned potential, and not DFT (82 atoms): 14 s on one shared H100.", "rev-vdW-DF2 force constants of an adsorbate by finite differences in our DFT code, 3 runs (82 atoms): 473 to 540 s each on 16 vCPUs (AMD EPYC)."]}